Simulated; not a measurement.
{"formula": "SrCu2InS4", "space_group": "I-42m", "property": "Bader charges", "method": {"name": "r²SCAN, with Bader's analysis of the density", "program": "our DFT code", "known_error": "In our tests on over 100 crystals, our DFT code's and VASP's mean charges of an element differed by 0.01 e in the median, and by about 0.3 e at most, in perchlorates, where our DFT code's match a calculation with all the electrons."}, "notes": ["A Bader charge is not an oxidation state: in a salt it's usually smaller, and in an alloy it also counts how the atoms share the space.", "Our own script averages the atoms' charges, and gives any maximum of the density on a bond between two like atoms of a non-metal or metalloid to those atoms.", "Electrons between the atoms, as in an electride, count as an atom's unless the density has a maximum there."], "values": {"mean_charges_e": {"Sr": 1.56, "Cu": 0.6, "In": 1.33, "S": -1.02}, "mean_basin_volumes_Å3": {"Sr": 18.1, "Cu": 15.2, "In": 16.8, "S": 25.5}}, "structure": {"cell": {"a": 6.52, "c": 7.874}, "sites": [["Sr", "2a", 0, 0, 0], ["Cu", "4d", 0, 0.5, 0.25], ["In", "2b", 0, 0, 0.5], ["S", "8i", 0.2135, 0.2135, 0.3094]], "relaxed_in": "r²SCAN", "starting_structure": "a calculated one from the Alexandria database"}, "ground_state": {"method": "r²SCAN", "program": "our DFT code", "energy_above_hull_meV_per_atom": 80, "magnetic_order": "none"}, "run_times": {"this_property": ["Our DFT code, r²SCAN single point with Bader charges (8 atoms, 8×8×8 k-mesh): 24 s on 4 vCPUs (AMD EPYC)."]}}